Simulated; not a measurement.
{"formula": "MgGeN2", "space_group": "Cm", "property": "point defect", "of": {"defect": "Ge on N's site", "site": ["N", "2a", 0.2004, 0, 0.0944]}, "method": {"name": "DD-RSH-CAM supercell at one k-point, with the atoms held where r²SCAN left them after a search in PBEsol, and corrected for its size", "program": "VASP 6.6.1, with our DFT code for the band gap and the permittivities, our DFT code for the search for higher spins, and pydefect 0.10.1 for the correction"}, "notes": ["Only the nearest neighbours are listed, so longer bonds may be left out.", "The remaining notes are on the crystal's structure and ground state.", "The gap in r²SCAN is typically 20 to 30% too narrow, by our tests."], "caution": "Some of these results are doubtful; see the notes after them.", "values": {"host_band_gap_eV": 3.4, "stable_charges": null, "transition_levels": [{"charges": "+3/+2", "above_valence_band_eV": null, "below_conduction_band_eV": null}, {"charges": "+2/+1", "above_valence_band_eV": null, "below_conduction_band_eV": null}, {"charges": "+1/0", "above_valence_band_eV": null, "below_conduction_band_eV": null}, {"charges": "0/-1", "above_valence_band_eV": 2.46, "below_conduction_band_eV": 0.94}]}, "structure": {"cell": {"a": 10.547, "b": 3.149, "c": 5.738, "beta": 98.56}, "sites": [["Mg", "2a", 0, 0, 0], ["Mg", "2a", 0.2491, 0, 0.7536], ["Ge", "2a", 0.4955, 0, 0.5144], ["Ge", "2a", 0.7463, 0, 0.2661], ["N", "2a", 0.2004, 0, 0.0944], ["N", "2a", 0.4428, 0, 0.7956], ["N", "2a", 0.6728, 0, 0.5405], ["N", "2a", 0.9296, 0, 0.3325]], "relaxed_in": "r²SCAN", "starting_structure": "a calculated one from the Alexandria database"}, "ground_state": {"method": "r²SCAN", "program": "our DFT code", "energy_above_hull_meV_per_atom": 99, "magnetic_order": "none"}, "notes_on_the_results": {"notes": ["Charges from +3 to −1 were calculated, in a supercell of 80 atoms whose images lie 10.5 Å apart. There, at one mean-value k-point, away from Γ, VASP relaxed 18 defect structures with PBEsol, and then, with r²SCAN, the best at each charge that the defect held. A relaxation stops, often at its first step in the second functional, once it is predicted to gain under 4 meV more in the first or 8 meV in the second, and that gain is counted. One that runs out of steps may have up to 50 meV left. The size correction (after Kumagai and Oba) uses a static permittivity of 7.8 to 10.1 by axis. Of three sites it is on the one that is lowest at a charge of −1, by 0.78 and 1.55 eV in PBEsol. Its other charges were started only there, and on another site its levels may differ. Of the four sites that N has, only three were calculated.", "VASP then ran DD-RSH-CAM on five of the defect's structures and on the perfect cell, with the atoms held. Those are the states that were stable in r²SCAN or might become so, and the hybrid hasn't tested any other charge. The valence-band top is the perfect cell's highest level, moved by r²SCAN's step from its k-point to the true top, and the gap of 3.4 eV is DD-RSH-CAM's by our DFT code. DD-RSH-CAM's share of exact exchange falls from 100% at short range to 20% at long range, which is the inverse of the crystal's electronic permittivity, and is half way between at 0.3 Å.", "The level (0/−1) lies 2.46 eV above the valence-band top and 0.94 eV below the conduction-band bottom.", "At a charge of −1, it has 2 Ge at 2.23 Å and 2 Mg at 2.34 to 2.37 Å, where N had 2 Ge at 1.88 Å and 2 Mg at 2.10 Å, and lies 0.3 Å off the site. At a charge of 0, with one unpaired electron and 55% of the atoms' spin on one Ge, it has 2 Ge at 2.27 Å and 2 Mg at 2.36 to 2.48 Å, where N had 2 Ge at 1.88 Å and 2 Mg at 2.10 Å, and lies 0.3 Å off the site. At a charge of +1, it has 2 Ge at 2.32 Å and 2 Mg at 2.35 to 2.65 Å, where N had 2 Ge at 1.88 Å and 2 Mg at 2.10 Å, and lies 0.4 Å off the site. At a charge of +2, with one unpaired electron and 55% of the atoms' spin on one Ge, it has 1 N at 2.14 Å, 2 Ge at 2.34 to 2.58 Å and 2 Mg at 2.49 to 2.53 Å, where N had 2 Ge at 1.88 Å and 2 Mg at 2.10 Å, and lies 0.8 Å off the site, and one Mg atom has moved 1.0 Å away from the defect's site. At a charge of +3, it has 3 N at 2.19 to 2.33 Å, 1 Mg at 2.45 Å and 2 Ge at 2.55 to 2.61 Å, where N had 2 Ge at 1.88 Å and 2 Mg at 2.10 Å (of which 1 Mg is now 2.86 Å away), and lies 1.3 Å off the site, and one Mg atom has moved 1.6 Å away from the defect's site.", "Where a closed shell's last filled and first empty orbitals lay close in energy and were at least partly localised, our DFT code relaxed it in r²SCAN both without spin and as a triplet. For the charge of +1, where they lay 0.92 eV apart, the triplet lies 0.15 eV higher than the closed shell. So the spin at +1 is unsure in r²SCAN. Our DFT code then ran DD-RSH-CAM on both spins, each held at its own structure in r²SCAN. In DD-RSH-CAM the triplet at +1 is 0.15 eV higher than the closed shell. No state with opposed spins and no net moment was sought.", "The study in r²SCAN has these doubts, which the hybrid hasn't tested. A separate search, for the crystal's doping limits, found this defect lower, with a formation energy at the valence-band top of 2.62 eV at a charge of +4, 2.12 eV at +3, 2.34 eV at +2 and 3.36 eV at +1, though perhaps on another site. So a stable charge or a level may be missing or wrong here.", "In the study in r²SCAN, the last hole at a charge of +3 and +2 is bound hardly more deeply, if at all, than one that traps itself in the perfect crystal, which gains 0.17 eV with its self-interaction avoided. So it may belong or pass to the host, and those charges may not be stable.", "With two or more holes, this defect may have a lower structure than the search found, since the atoms around it can then bond or move in more ways than were tried. So the values that this is likeliest to change aren't given, and the others are for the structures that were found.", "At some charges this defect may have a lower structure than the one that is described here, on this site or another. So the values that this is likeliest to change aren't given, and the others are for the structures that were found.", "The remaining notes are on the crystal's structure and ground state.", "The crystal lies 99 meV per atom above another structure of this formula, one from the Materials Project in space group Pna2_1."], "on_the_method": {"known_error": "This sort of defect wasn't checked systematically, but donors' levels deeper than 0.1 eV were 0.4 eV from measured ones on average, and anion vacancies' 0.2 eV."}}, "run_times": {"this_property": ["Our DFT code, r²SCAN DFPT permittivity and Born charges with their ground state (8 atoms, 160 k-points, further k-points of its own for the field's response): 24 s on 16 vCPUs (AMD EPYC).", "Our DFT code, RPA@r²SCAN dielectric matrix at one q-point with its ground state (8 atoms, 9 k-points, 846 empty bands, 150 eV screening cutoff): 16 s on 4 vCPUs (Intel Xeon).", "Our DFT code, DD-RSH-CAM single point (8 atoms, 96 k-points): 13 min on 16 vCPUs (Intel Xeon).", "Our DFT code, DD-RSH-CAM's screened stand-in single point with band energies (8 atoms, 96 k-points, bands at 2 k-points): 12 min on 16 vCPUs (Intel Xeon).", "Our DFT code, r²SCAN single point (8 atoms, 96 k-points): 9 s on 4 vCPUs (Intel Xeon).", "Our DFT code, HSE06 single point with band energies (8 atoms, 96 k-points, bands at 2 k-points): 14 min on 16 vCPUs (Intel Xeon).", "Our DFT code, r²SCAN single point with band energies (8 atoms, 225 k-points, bands at 4 k-points): 12 s on 4 vCPUs (Intel Xeon).", "Our DFT code, r²SCAN DFPT Γ-point phonons, permittivity and Born charges with their ground state (8 atoms, 160 k-points, further k-points of its own for the field's response): 42 s on 16 vCPUs (Intel Xeon).", "pydefect, finite-size charge corrections, 25 runs: 2 to 4 s each on 4 vCPUs (AMD EPYC), summing to 57 s.", "Our DFT code, r²SCAN relaxation of a supercell's atoms, to compare its spins, 2 runs (80 atoms, 1 k-point): 2.4 min (3 steps) and 7.6 min (spin-polarised, 4 steps) on 4 vCPUs (Intel Xeon).", "Our DFT code, DD-RSH-CAM single point of a supercell, to compare its spins, 2 runs (80 atoms, 1 k-point): 5.8 min and 11 min (spin-polarised) on 4 vCPUs (Intel Xeon).", "Its runs, timed or not, include those on the perfect crystal, and the semilocal search for the defect's structures."]}}